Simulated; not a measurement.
{"material": "ScPd₂Ga on N-terminated diamond(110)", "family": "contacts to diamond", "design": {"semiconductor": "diamond", "face": "(110)", "contact": "ScPd2Ga", "termination": "N"}, "name": "ScPd₂Ga on N-terminated diamond(110)", "semiconductor": "diamond", "semiconductor_face": "(110)", "contact": "ScPd2Ga", "contact_structure": "relaxed from COD 1523491", "contact_space_group": "Fm-3m", "spin": "none, so any magnetic order is left out", "terminating_element": "N", "segregated_element": null, "method": "Periodic cells of alternating semiconductor and contact, each with two interfaces and its own orientation of the contact, which takes the strain. The learned potential PET-MAD chose each cell's endings and arrangement. Our DFT code then relaxed all but the semiconductor's middle in r²SCAN (PAW, 480 eV). A barrier joins r²SCAN's Fermi level to the bulk's HSE06 band edges through the electrostatic potential in that middle, with spin–orbit coupling in the valence edge. It and the interface energy are means of the cell's two interfaces. The interface energy is against the bulk semiconductor and the strained contact, whose strain energy is the learned potential's, at the chemical potentials given, which are in the middle of any range that is left free, and against the pure element for any added atoms. That with no reservoir has each cell at the potentials that favour it least, of those that the two crystals allow. A relaxation has settled once its forces are under 0.12 eV/Å and the next step promises under 0.03 eV, or once they are under 0.35 eV/Å and two steps have gained under 0.03 eV.", "check_against_measurements": {"summary": "This method failed its comparison with measurements on such contacts. Against published hole barriers of 38 contacts on bare or terminated diamond, it was 0.62 eV off (root mean square), and 0.31 eV too high on average. The difference between two contacts or terminations was 0.66 eV off, which ties with the 0.67 eV of predicting none. Compounds and interface energies are unchecked. That comparison came before terminated faces were made to keep their order, and a rerun of most of those cases was no better. The calculated gap is 5.30 eV, against a measured 5.47 (as quoted by Baumann and Nemanich, Journal of Applied Physics 83, 2072, 1998). So these values are this method's, and aren't known to be a real contact's.", "properties": {}}, "notes": ["with one cell, the barrier is that of the arrangement found, and another search could give a different one", "every interface is clean and at 0 K; the search lets the outer 3 to 4 Å of each crystal mix, which for a reactive metal can take up most or all of the contact, as that may be only 11 Å thick", "the search is short and can miss the lowest arrangement, and the barriers have no image lowering or band bending", "the k-mesh is shifted to leave out the zone's centre, so states at a band's very edge aren't sampled; a negative barrier means that the Fermi level lies in the band, and its size is rough", "VASP supplied the band edges' small steps from the k-mesh to the true extrema, and the spin–orbit shift", "each face has one terminating atom for each of its outer atoms, and the search favoured arrangements that keep that layer on it under the contact"], "electron_barrier_eV": 2.42, "hole_barrier_eV": 2.88, "hse06_band_gap_eV": 5.3, "interface_energy_J_per_m2": 5.64, "interface_energy_with_no_reservoir_J_per_m2": 5.64, "values_are": "means over the cells", "cells_without_a_result": 0, "barrier_standard_error_eV": 0.35, "barrier_standard_error_is": "from the difference between a cell's two interfaces", "chemical_potentials_against_the_elements_eV": {"C": 0.0, "Sc": -1.2, "Pd": -0.6, "Ga": -1.2}, "cells": [{"contact_face": "(110)", "contact_strains_percent": [-2.7, -2.7], "area_angstrom2": 26.9, "formula": "C90Ga6N12Pd12Sc6", "electron_barrier_eV": 2.42, "hole_barrier_eV": 2.88, "interface_energy_J_per_m2": 5.64, "rough_electron_barriers_at_the_semiconductors_upper_and_lower_faces_from_the_field_in_its_middle_eV": [2.07, 2.77], "k_mesh": [6, 4, 1], "largest_force_eV_per_angstrom": 0.315, "relaxation_settled": true, "thickest_mixed_layer_angstrom": 0.0, "contact_atoms": 24, "contact_atoms_over_3.6_angstrom_from_the_semiconductors": 21, "structure_from_the_learned_potential": {"lattice_angstrom": [[2.518, 3.561, 0.0], [-5.035, 3.561, 0.0], [0.597, 0.35, 36.329]], "species": ["Ga", "Sc", "Pd", "Pd", "Pd", "Pd", "Ga", "Sc", "N", "N", "N", "N", "N", "N", "C", "C", "C", "C", "C", "C", "C", "C", "C", "C", "C", "C", "C", "C", "C", "C", "C", "C", "C", "C", "C", "C", "C", "C", "C", "C", "C", "C", "C", "C", "C", "C", "C", "C", "C", "C", "C", "C", "C", "C", "C", "C", "C", "C", "C", "C", "C", "C", "C", "C", "C", "C", "C", "C", "C", "C", "C", "C", "C", "C", "C", "C", "C", "C", "C", "C", "C", "C", "C", "C", "C", "C", "C", "C", "C", "C", "C", "C", "C", "C", "C", "C", "C", "C", "C", "C", "C", "C", "C", "C", "N", "N", "N", "N", "N", "N", "Sc", "Ga", "Pd", "Pd", "Pd", "Pd", "Ga", "Sc", "Pd", "Sc", "Pd", "Ga", "Pd", "Sc", "Pd", "Ga"], "cartesian_positions_angstrom": [[-1.33, 3.717, -15.61], [1.123, 1.981, -15.653], [-1.515, 1.176, -15.19], [-3.803, 2.796, -15.48], [-2.606, 4.623, -13.559], [-0.018, 2.785, -13.407], [-0.038, 0.124, -13.404], [-2.646, 1.999, -12.378], [-2.805, 3.402, -10.696], [-0.937, 4.582, -10.681], [2.478, 3.565, -10.642], [-3.805, 4.36, -10.631], [0.061, 3.63, -10.629], [-1.2, 0.899, -10.613], [-2.514, 6.198, -9.463], [-3.765, 5.304, -9.445], [-1.243, 1.809, -9.445], [0.027, 2.675, -9.449], [-1.214, 5.306, -9.436], [-2.548, 2.689, -9.427], [-1.242, 4.439, -8.185], [2.53, 3.548, -8.188], [-1.238, 0.906, -8.174], [-2.505, 3.566, -8.179], [0.028, 3.558, -8.176], [-3.768, 4.447, -8.168], [-2.516, 6.227, -6.922], [-1.253, 5.337, -6.928], [-2.509, 2.663, -6.919], [-1.248, 1.778, -6.912], [1.257, 1.78, -6.914], [0.005, 2.674, -6.91], [2.525, 3.563, -5.667], [-1.258, 4.455, -5.664], [-2.513, 3.56, -5.666], [-3.771, 4.444, -5.664], [0.004, 3.571, -5.658], [1.268, 4.45, -5.656], [-1.262, 5.346, -4.403], [-1.256, 1.789, -4.401], [1.264, 1.779, -4.41], [0.009, 2.672, -4.405], [-2.519, 6.236, -4.411], [-2.52, 2.673, -4.404], [-2.518, 3.561, -3.147], [-1.259, 4.451, -3.147], [-2.518, 7.121, -3.147], [-3.777, 4.451, -3.147], [0.0, 3.561, -3.147], [-1.259, 0.89, -3.147], [-1.259, 5.341, -1.888], [-2.518, 2.67, -1.888], [-3.777, 5.341, -1.888], [-2.518, 6.231, -1.888], [-1.259, 1.78, -1.888], [0.0, 2.67, -1.888], [-2.518, 3.561, -0.629], [-1.259, 4.451, -0.629], [-2.518, 7.121, -0.629], [-3.777, 4.451, -0.629], [0.0, 3.561, -0.629], [1.259, 4.451, -0.629], [-1.259, 5.341, 0.629], [-2.518, 2.67, 0.629], [-3.777, 5.341, 0.629], [-2.518, 6.231, 0.629], [-1.259, 1.78, 0.629], [0.0, 2.67, 0.629], [-2.518, 3.561, 1.888], [-1.259, 4.451, 1.888], [-2.518, 7.121, 1.888], [-3.777, 4.451, 1.888], [0.0, 3.561, 1.888], [1.259, 4.451, 1.888], [-1.259, 5.341, 3.147], [-2.518, 2.67, 3.147], [-3.777, 5.341, 3.147], [-2.518, 6.231, 3.147], [-1.259, 1.78, 3.147], [0.0, 2.67, 3.147], [2.511, 3.568, 4.398], [-3.775, 4.448, 4.387], [1.252, 4.461, 4.411], [-2.521, 3.549, 4.412], [-0.001, 3.563, 4.416], [-1.264, 4.445, 4.417], [1.252, 1.776, 5.636], [-2.532, 6.228, 5.636], [-1.265, 1.788, 5.68], [-2.528, 2.655, 5.681], [-0.003, 2.675, 5.683], [-1.274, 5.333, 5.683], [-3.779, 4.434, 6.871], [2.501, 3.559, 6.879], [-1.267, 0.906, 6.943], [-2.53, 3.527, 6.944], [-0.007, 3.573, 6.976], [-1.278, 4.432, 6.98], [1.243, 1.759, 8.087], [-2.53, 6.24, 8.092], [0.044, 2.661, 8.244], [-1.339, 5.339, 8.25], [-1.26, 1.787, 8.258], [-2.554, 2.65, 8.251], [-3.848, 4.418, 9.259], [-5.002, 3.582, 9.261], [1.364, 4.38, 9.407], [-2.655, 3.627, 9.398], [0.404, 3.345, 9.542], [-1.693, 4.656, 9.551], [-3.165, 5.787, 10.969], [-0.644, 4.008, 11.311], [-0.756, 1.41, 11.855], [-3.065, 3.049, 11.859], [0.683, 3.053, 13.582], [-1.965, 4.949, 13.605], [-4.426, 4.007, 13.886], [-1.908, 2.229, 14.056], [-3.155, 3.115, 16.355], [-3.167, 5.794, 15.959], [-0.674, 1.36, 16.315], [-0.67, 4.027, 16.122], [0.643, 3.095, 18.279], [-1.905, 2.226, 18.614], [-1.98, 4.95, 18.396], [-4.454, 4.027, 18.572]]}, "structure_relaxed_in_r2scan": {"lattice_angstrom": [[2.518, 3.561, 0.0], [-5.035, 3.561, 0.0], [0.514, 0.379, 36.702]], "species": ["Ga", "Sc", "Pd", "Pd", "Pd", "Pd", "Ga", "Sc", "N", "N", "N", "N", "N", "N", "C", "C", "C", "C", "C", "C", "C", "C", "C", "C", "C", "C", "C", "C", "C", "C", "C", "C", "C", "C", "C", "C", "C", "C", "C", "C", "C", "C", "C", "C", "C", "C", "C", "C", "C", "C", "C", "C", "C", "C", "C", "C", "C", "C", "C", "C", "C", "C", "C", "C", "C", "C", "C", "C", "C", "C", "C", "C", "C", "C", "C", "C", "C", "C", "C", "C", "C", "C", "C", "C", "C", "C", "C", "C", "C", "C", "C", "C", "C", "C", "C", "C", "C", "C", "C", "C", "C", "C", "C", "C", "N", "N", "N", "N", "N", "N", "Sc", "Ga", "Pd", "Pd", "Pd", "Pd", "Ga", "Sc", "Pd", "Sc", "Pd", "Ga", "Pd", "Sc", "Pd", "Ga"], "cartesian_positions_angstrom": [[-1.362, 3.77, -15.618], [1.032, 2.067, -15.8], [-1.612, 1.272, -15.053], [-3.837, 2.852, -15.681], [-2.598, 4.66, -13.636], [0.047, 2.764, -13.411], [0.006, 0.13, -13.469], [-2.657, 2.059, -12.341], [-2.836, 3.412, -10.7], [-0.919, 4.614, -10.701], [2.461, 3.575, -10.627], [-3.832, 4.376, -10.638], [0.061, 3.622, -10.638], [-1.21, 0.894, -10.611], [-2.526, 6.202, -9.463], [-3.786, 5.313, -9.46], [-1.258, 1.814, -9.446], [0.006, 2.691, -9.454], [-1.211, 5.323, -9.446], [-2.565, 2.702, -9.434], [-1.263, 4.439, -8.19], [2.515, 3.548, -8.183], [-1.254, 0.908, -8.178], [-2.52, 3.574, -8.178], [0.007, 3.565, -8.18], [-3.782, 4.454, -8.176], [-2.518, 6.232, -6.919], [-1.26, 5.34, -6.93], [-2.52, 2.669, -6.922], [-1.256, 1.784, -6.916], [1.254, 1.788, -6.922], [-0.001, 2.679, -6.919], [2.518, 3.565, -5.661], [-1.266, 4.454, -5.667], [-2.52, 3.559, -5.662], [-3.776, 4.454, -5.668], [-0.01, 3.564, -5.659], [1.252, 4.448, -5.662], [-1.263, 5.338, -4.406], [-1.262, 1.78, -4.406], [1.262, 1.779, -4.406], [-0.0, 2.666, -4.404], [-2.517, 6.232, -4.406], [-2.524, 2.667, -4.404], [-2.518, 3.561, -3.147], [-1.259, 4.451, -3.147], [-2.518, 7.121, -3.147], [-3.777, 4.451, -3.147], [0.0, 3.561, -3.147], [-1.259, 0.89, -3.147], [-1.259, 5.341, -1.888], [-2.518, 2.67, -1.888], [-3.777, 5.341, -1.888], [-2.518, 6.231, -1.888], [-1.259, 1.78, -1.888], [0.0, 2.67, -1.888], [-2.518, 3.561, -0.629], [-1.259, 4.451, -0.629], [-2.518, 7.121, -0.629], [-3.777, 4.451, -0.629], [0.0, 3.561, -0.629], [1.259, 4.451, -0.629], [-1.259, 5.341, 0.629], [-2.518, 2.67, 0.629], [-3.777, 5.341, 0.629], [-2.518, 6.231, 0.629], [-1.259, 1.78, 0.629], [0.0, 2.67, 0.629], [-2.518, 3.561, 1.888], [-1.259, 4.451, 1.888], [-2.518, 7.121, 1.888], [-3.777, 4.451, 1.888], [0.0, 3.561, 1.888], [1.259, 4.451, 1.888], [-1.259, 5.341, 3.147], [-2.518, 2.67, 3.147], [-3.777, 5.341, 3.147], [-2.518, 6.231, 3.147], [-1.259, 1.78, 3.147], [0.0, 2.67, 3.147], [2.517, 3.557, 4.397], [-3.779, 4.447, 4.392], [1.26, 4.45, 4.407], [-2.518, 3.557, 4.409], [0.001, 3.561, 4.416], [-1.258, 4.446, 4.414], [1.261, 1.777, 5.64], [-2.52, 6.227, 5.642], [-1.261, 1.785, 5.668], [-2.516, 2.66, 5.669], [0.0, 2.671, 5.681], [-1.259, 5.334, 5.68], [-3.767, 4.439, 6.875], [2.509, 3.577, 6.87], [-1.263, 0.916, 6.932], [-2.515, 3.536, 6.927], [0.004, 3.57, 6.969], [-1.262, 4.439, 6.97], [1.262, 1.761, 8.095], [-2.519, 6.258, 8.093], [0.063, 2.666, 8.247], [-1.322, 5.349, 8.242], [-1.246, 1.79, 8.242], [-2.533, 2.668, 8.241], [-3.827, 4.428, 9.278], [-4.984, 3.589, 9.279], [1.361, 4.386, 9.381], [-2.619, 3.63, 9.386], [0.407, 3.347, 9.538], [-1.664, 4.669, 9.532], [-3.154, 5.798, 11.041], [-0.629, 4.019, 11.444], [-0.742, 1.417, 11.964], [-3.048, 3.063, 11.9], [0.705, 3.072, 13.761], [-1.995, 4.98, 13.579], [-4.407, 4.015, 13.963], [-1.943, 2.267, 14.21], [-2.884, 2.92, 16.742], [-2.956, 5.642, 16.08], [-0.554, 1.267, 16.417], [-0.519, 3.918, 16.261], [0.836, 2.951, 18.307], [-1.683, 2.064, 18.976], [-1.85, 4.856, 18.722], [-4.323, 3.931, 18.702]]}}], "run_times": ["structure search with the learned potential PET-MAD (126 atoms): 687 s on 16 vCPUs (Intel Xeon).", "r²SCAN relaxation in our DFT code (126 atoms): 288 s on 16 vCPUs (Intel Xeon).", "r²SCAN single point in our DFT code (126 atoms): 314 s on 16 vCPUs (Intel Xeon)."]}